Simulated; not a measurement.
{"material": "amorphous SiO₂/largely crystalline HfO₂ with an oxide layer of 75% La and 25% Hg", "family": "dipole layers between amorphous silica and largely crystalline hafnia", "design": {"dopant": "La", "codopant": "Hg", "share": 25}, "added_cations_1e14_per_cm2": {"Hg": 1.81, "La": 5.44}, "method": "Learned potentials made this structure. NEP89 quenched the two films, and PET-MAD relaxed them, and then, with every mass set to 25 u, melted the middle of the stack at 5000 K, held it at 3200 K for 4.5 ps, cooled it to 1400 K in 9 ps and then to 100 K, and relaxed it. r²SCAN at 500 eV (PAW, Γ point, dipole correction) then relaxed it for up to 12 steps, towards 0.12 eV/Å. Atoms tagged 0 stayed where the potentials put them, and those tagged 2 moved as one body. The undoped stacks' and crystalline oxides' values were calculated beforehand in the DFT code, with the same PAW files. A threshold shift is the vacuum step of a blank, which is the same stack with a layer of HfO₂, less this stack's.", "check_against_measurements": "This method missed its check: for six elements, differences between mean shifts were 0.32 V off, where 0.25 was allowed and predicting no change gives 0.44. That supports a large change's direction, and not its size. The other quantities are unchecked. No measured shift was compared for Hg.", "limits": "There is no silicon channel, gate metal or fixed charge, and the layer was put at the interface by hand. The potentials have no explicit long-range electrostatics. PET-MAD's energies favour large dipoles more than r²SCAN's do, so it probably exaggerates differences between layers. The slab's free faces can set its gap. The melt's height is fixed by an assumed volume for each oxide, which the added thickness mostly repeats.", "note": "This is one small glass. Its step scatters from glass to glass by 0.6 to 1.2 V, depending on the layer, so only the mean of many is a prediction. A state's shares are as the DFT code divides it among the atoms, and another division would give other shares.", "zero_of_the_shifts": "The blank only adds HfO₂ to HfO₂, which should shift nothing, yet its vacuum step lies 0.26 ± 0.05 V from that of the stack with no layer, for an unknown cause. So the zero of these shifts is unsure by about that much, and those from the blank were mostly more negative than the measured ones.", "threshold_shift_of_all_cells_V": {"mean": -0.756, "standard_error": 0.068, "cells": 102, "mean_from_the_stack_with_no_layer": -0.483}, "r2SCAN": {"vacuum_step_hafnia_less_silica_eV": -0.819, "slab_gap_eV": 1.405, "highest_filled_state_shares": {"O": 0.94, "Si": 0.01, "Hf": 0.03, "La": 0.02, "Hg": 0.01}, "lowest_empty_state_shares": {"O": 0.47, "Si": 0.03, "Hf": 0.01, "La": 0.02, "Hg": 0.48}, "threshold_shift_V": -0.547, "largest_force_left_eV_per_angstrom": 2.725, "dopants": {"Hg": {"effective_coordination_number": 2.7, "oxygen_bond_angstrom": 2.146, "share_of_its_oxygens_on_Si": 0.5, "share_of_its_oxygens_on_Hf": 0.5}, "La": {"effective_coordination_number": 5.94, "oxygen_bond_angstrom": 2.447, "share_of_its_oxygens_on_Si": 0.6, "share_of_its_oxygens_on_Hf": 0.5}}, "Si_O_Si_bridges": 40, "oxygens_on_one_Si": 16, "O_O_bonds": 0}, "structure_from_the_learned_potentials": {"cell_angstrom": [10.5, 10.5, 29.0], "elements": "O O O O O Si Si O Si Si Si Si O O O O O O Si O O O Si O Si Si O Si Si O O O O O O Si O O O O Si O O O O Si Si Si O O O Si Si Si O O O O O O O Si O O O Si O O Si Si O O Hf O O O Hf Hf O O O O Hf O O Hf O O Hf O Hf O O O Hf O O O O O Hf Hf O O O O O O O Hf O O O O O O O Hf Hf Hf Hf O O O O O Hf O O Hf Hf O O Hf Hf O O Hf Hf O Hf Hf O O O La O La La O La O O O La La Hg Hg O O O O O", "tags": "0001110111010010110000111011001110100011000101001010110000100111100011111221121121211121112222111222211222222112111211222111222222121121121112211111111111111111111", "positions_angstrom": [[0.65, 7.372, 8.459], [7.923, 1.244, 8.688], [8.606, 9.774, 5.675], [2.476, 0.492, 13.43], [2.741, 10.194, 10.894], [7.736, 6.802, 9.88], [7.054, 9.508, 6.117], [5.165, 4.423, 11.801], [8.091, 2.854, 9.104], [6.297, 3.254, 11.537], [3.577, 5.791, 7.05], [3.535, 4.39, 11.905], [9.646, 9.429, 7.982], [1.666, 3.479, 5.123], [8.881, 7.983, 9.949], [0.365, 2.667, 7.221], [9.805, 7.246, 13.024], [2.988, 5.832, 11.225], [6.63, 6.561, 6.853], [2.725, 1.775, 6.744], [2.504, 6.864, 6.451], [7.392, 6.573, 8.297], [3.182, 9.9, 12.461], [10.264, 4.648, 12.388], [9.389, 3.949, 15.752], [6.426, 0.661, 8.425], [5.541, 0.341, 9.72], [9.844, 4.609, 10.779], [10.016, 9.482, 6.414], [9.395, 3.806, 5.35], [9.369, 3.207, 10.055], [8.571, 5.559, 10.486], [6.478, 7.261, 10.717], [0.58, 0.2, 6.231], [7.304, 0.069, 11.706], [1.262, 1.297, 7.234], [8.175, 3.65, 7.663], [7.003, 2.709, 5.424], [6.742, 3.266, 9.934], [2.849, 3.574, 10.587], [0.353, 3.848, 6.074], [1.536, 0.612, 8.663], [5.041, 6.431, 7.142], [0.566, 1.236, 11.111], [3.737, 4.37, 6.304], [4.158, 1.011, 16.332], [5.783, 1.675, 5.733], [3.136, 2.977, 5.739], [8.043, 3.119, 15.435], [4.432, 2.27, 5.006], [2.815, 8.484, 13.134], [7.929, 3.869, 6.076], [2.313, 5.022, 9.952], [1.365, 0.205, 10.233], [6.676, 9.743, 7.69], [6.801, 7.912, 5.948], [5.627, 1.62, 7.367], [6.175, 0.134, 5.291], [5.423, 1.882, 11.824], [0.434, 5.36, 6.691], [0.163, 8.031, 5.998], [10.183, 8.473, 9.145], [0.451, 9.312, 10.265], [7.512, 3.238, 12.538], [2.955, 3.945, 13.332], [0.928, 6.899, 6.904], [2.892, 5.455, 8.481], [7.207, 5.324, 5.966], [5.782, 0.366, 11.328], [10.266, 5.867, 13.661], [0.69, 5.051, 9.955], [1.213, 6.049, 14.399], [10.416, 2.568, 18.637], [1.532, 0.136, 21.981], [10.277, 8.242, 23.991], [6.855, 6.495, 20.382], [6.897, 7.709, 18.628], [3.28, 1.553, 22.465], [1.572, 8.986, 18.211], [10.326, 1.304, 20.382], [6.781, 0.183, 23.936], [1.504, 1.283, 18.426], [10.278, 6.802, 22.468], [6.601, 8.116, 16.699], [0.367, 3.351, 15.352], [8.564, 5.217, 19.871], [5.028, 7.916, 22.178], [3.24, 7.105, 16.427], [1.596, 10.352, 19.799], [3.315, 1.33, 20.322], [5.029, 9.389, 23.566], [8.54, 5.388, 21.982], [3.279, 0.184, 23.937], [8.526, 7.914, 22.18], [3.234, 2.639, 18.592], [3.528, 9.289, 19.682], [5.059, 6.721, 18.527], [6.775, 8.242, 23.994], [5.029, 2.667, 22.174], [6.78, 5.432, 23.937], [5.029, 4.139, 23.565], [1.517, 5.196, 19.857], [10.123, 8.386, 16.413], [10.282, 5.433, 23.941], [3.279, 5.434, 23.939], [3.28, 8.244, 23.992], [8.54, 0.136, 21.982], [1.531, 5.386, 21.982], [10.281, 0.182, 23.939], [10.281, 7.924, 18.441], [9.334, 3.932, 17.428], [8.529, 2.665, 22.179], [3.11, 6.59, 20.26], [10.314, 9.328, 19.976], [9.681, 0.678, 13.646], [1.528, 7.914, 22.181], [8.577, 6.548, 18.369], [3.121, 7.623, 18.444], [3.278, 6.804, 22.466], [6.777, 6.803, 22.468], [1.529, 9.389, 23.567], [6.538, 9.284, 19.807], [4.783, 3.878, 18.086], [1.396, 6.475, 18.279], [5.034, 0.14, 21.981], [10.281, 2.992, 23.989], [8.53, 9.388, 23.567], [6.777, 2.993, 23.99], [1.532, 2.665, 22.177], [1.532, 4.138, 23.566], [8.534, 0.046, 19.836], [3.281, 2.992, 23.991], [8.496, 9.107, 18.33], [5.124, 5.064, 19.733], [6.778, 1.555, 22.466], [10.234, 4.003, 20.034], [6.953, 4.104, 19.496], [8.532, 4.138, 23.566], [5.058, 0.13, 19.884], [6.768, 1.255, 20.34], [8.224, 9.138, 16.024], [10.28, 1.551, 22.465], [5.03, 5.389, 21.98], [3.301, 4.061, 20.128], [10.316, 6.572, 20.333], [7.374, 1.322, 14.0], [8.742, 1.46, 18.465], [9.182, 9.336, 12.322], [1.851, 8.647, 15.172], [4.828, 9.928, 12.258], [0.857, 2.119, 13.184], [3.528, 10.063, 16.095], [1.616, 3.845, 18.208], [7.77, 9.169, 14.146], [6.907, 2.48, 17.383], [2.419, 4.573, 15.63], [5.845, 7.162, 12.682], [5.078, 7.369, 15.11], [7.814, 0.482, 16.253], [3.131, 2.297, 16.475], [9.276, 5.336, 14.879], [4.725, 1.04, 18.037], [5.459, 1.546, 15.562]]}, "structure_after_r2SCAN": {"cell_angstrom": [10.5, 10.5, 29.0], "elements": "O O O O O Si Si O Si Si Si Si O O O O O O Si O O O Si O Si Si O Si Si O O O O O O Si O O O O Si O O O O Si Si Si O O O Si Si Si O O O O O O O Si O O O Si O O Si Si O O Hf O O O Hf Hf O O O O Hf O O Hf O O Hf O Hf O O O Hf O O O O O Hf Hf O O O O O O O Hf O O O O O O O Hf Hf Hf Hf O O O O O Hf O O Hf Hf O O Hf Hf O O Hf Hf O Hf Hf O O O La O La La O La O O O La La Hg Hg O O O O O", "tags": "0001110111010010110000111011001110100011000101001010110000100111100011111221121121211121112222111222211222222112111211222111222222121121121112211111111111111111111", "positions_angstrom": [[0.65, 7.372, 8.459], [7.923, 1.244, 8.688], [8.606, 9.774, 5.675], [2.497, 0.039, 13.401], [2.82, 10.21, 10.771], [7.828, 6.72, 9.832], [7.054, 9.508, 6.117], [5.144, 4.476, 11.754], [8.089, 2.847, 9.075], [6.351, 3.378, 11.478], [3.577, 5.791, 7.05], [3.528, 4.167, 11.781], [9.646, 9.429, 7.982], [1.666, 3.479, 5.123], [8.936, 7.938, 9.925], [0.365, 2.667, 7.221], [10.089, 7.246, 12.923], [2.887, 5.646, 11.246], [6.63, 6.561, 6.853], [2.725, 1.775, 6.744], [2.504, 6.864, 6.451], [7.392, 6.573, 8.297], [3.321, 9.785, 12.255], [10.382, 4.608, 12.314], [9.72, 3.985, 15.648], [6.426, 0.661, 8.425], [5.528, 0.397, 9.717], [9.905, 4.493, 10.736], [10.016, 9.482, 6.414], [9.395, 3.806, 5.35], [9.371, 3.097, 10.052], [8.678, 5.485, 10.393], [6.705, 7.167, 10.837], [0.58, 0.2, 6.231], [7.42, 0.214, 11.564], [1.262, 1.297, 7.234], [8.175, 3.65, 7.663], [7.003, 2.709, 5.424], [6.738, 3.328, 9.875], [2.956, 3.444, 10.384], [0.353, 3.848, 6.074], [1.536, 0.612, 8.663], [5.041, 6.431, 7.142], [0.67, 1.221, 11.204], [3.737, 4.37, 6.304], [4.573, 1.066, 15.887], [5.783, 1.675, 5.733], [3.136, 2.977, 5.739], [8.487, 3.065, 15.208], [4.432, 2.27, 5.006], [3.169, 8.221, 12.697], [7.929, 3.869, 6.076], [2.311, 4.894, 9.873], [1.389, 0.216, 10.225], [6.676, 9.743, 7.69], [6.801, 7.912, 5.948], [5.627, 1.62, 7.367], [6.175, 0.134, 5.291], [5.519, 1.982, 11.826], [0.434, 5.36, 6.691], [0.163, 8.031, 5.998], [10.216, 8.485, 9.124], [0.471, 9.332, 10.262], [7.595, 3.437, 12.432], [2.968, 3.57, 13.154], [0.928, 6.899, 6.904], [2.892, 5.455, 8.481], [7.207, 5.324, 5.966], [5.88, 0.493, 11.278], [10.553, 5.839, 13.512], [0.708, 4.891, 9.835], [1.574, 5.973, 14.11], [10.877, 2.493, 18.219], [2.019, 0.07, 21.448], [10.763, 8.175, 23.458], [7.324, 6.426, 19.844], [7.391, 7.644, 18.113], [3.766, 1.486, 21.931], [2.04, 8.912, 17.64], [10.779, 1.228, 19.854], [7.268, 0.116, 23.402], [1.961, 1.21, 17.961], [10.764, 6.735, 21.934], [7.239, 8.016, 16.203], [0.666, 3.279, 15.321], [9.039, 5.11, 19.321], [5.515, 7.849, 21.644], [3.747, 7.206, 15.881], [2.079, 10.26, 19.292], [3.795, 1.235, 19.813], [5.516, 9.322, 23.033], [9.026, 5.321, 21.448], [3.765, 0.117, 23.404], [9.012, 7.847, 21.646], [3.665, 2.576, 18.197], [4.014, 9.229, 19.112], [5.539, 6.697, 17.996], [7.262, 8.175, 23.461], [5.515, 2.601, 21.641], [7.267, 5.366, 23.403], [5.516, 4.072, 23.031], [1.979, 5.146, 19.368], [10.52, 8.306, 15.941], [10.768, 5.366, 23.408], [3.766, 5.367, 23.406], [3.766, 8.177, 23.458], [9.026, 0.069, 21.448], [2.018, 5.319, 21.449], [10.768, 0.115, 23.406], [10.743, 7.84, 17.978], [9.588, 4.017, 17.302], [9.016, 2.598, 21.646], [3.619, 6.51, 19.714], [10.795, 9.254, 19.469], [9.901, 0.042, 13.97], [2.015, 7.848, 21.647], [9.068, 6.524, 17.894], [3.631, 7.572, 17.922], [3.764, 6.737, 21.933], [7.263, 6.736, 21.934], [2.016, 9.322, 23.033], [7.031, 9.241, 19.265], [5.129, 3.886, 17.586], [1.93, 6.374, 17.684], [5.52, 0.074, 21.448], [10.767, 2.925, 23.455], [9.016, 9.321, 23.033], [7.264, 2.926, 23.457], [2.018, 2.598, 21.644], [2.018, 4.071, 23.033], [9.01, -0.011, 19.299], [3.768, 2.926, 23.458], [9.005, 9.083, 17.786], [5.546, 5.067, 19.256], [7.265, 1.488, 21.932], [10.732, 3.922, 19.628], [7.343, 4.05, 19.075], [9.019, 4.071, 23.032], [5.545, 0.047, 19.384], [7.246, 1.225, 19.726], [8.69, 9.316, 15.61], [10.767, 1.485, 21.931], [5.517, 5.322, 21.447], [3.744, 3.98, 19.691], [10.829, 6.507, 19.765], [7.584, 1.462, 13.793], [9.283, 1.348, 17.868], [9.109, 9.146, 12.188], [2.064, 8.532, 14.943], [4.935, 10.027, 12.191], [1.086, 1.8, 13.37], [4.19, 10.021, 15.573], [2.046, 3.779, 17.762], [7.512, 9.11, 13.879], [7.253, 2.476, 17.183], [2.787, 4.588, 15.489], [5.17, 7.262, 12.034], [5.534, 8.394, 14.856], [7.74, 0.426, 16.006], [3.382, 2.191, 16.037], [9.664, 5.38, 14.828], [5.146, 1.053, 17.534], [5.722, 1.848, 15.063]]}, "run_times": ["melt and quench of 2 cells with the learned potential PET-MAD, 64 runs (163 atoms): 2,840 to 6,545 s each on 4 vCPUs (AMD EPYC, Intel Xeon).", "r²SCAN relaxation, 112 runs (163 atoms): 130 to 1,193 s each on 16 vCPUs (AMD EPYC, Intel Xeon).", "HSE06 single point, 4 runs (163 atoms): 837 to 1,008 s each on 16 vCPUs (Intel Xeon)."]}